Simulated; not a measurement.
{"formula": "LiY6In5", "space_group": "Cmmm", "property": "plasma frequency and Fermi velocity", "method": {"name": "r²SCAN", "program": "The DFT code and BoltzTraP2 26.3.1", "known_error": "In our tests on 28 metals, its plasma frequencies missed the measured ones by 13% in the median and were mostly too high, most of all in the magnets Fe and FeSn, at 1.7 and 2.6 times the measured."}, "notes": ["BoltzTraP2 interpolated the bands from 793 irreducible k-points. The sums over the Fermi surface are at 300 K, without spin–orbit coupling. The plasma frequency is Drude's, unscreened. All electrons are taken to have one mean free path λ, which isn't calculated. Correlations that make electrons heavier are left out."], "structure": {"cell": {"a": 5.305, "b": 15.983, "c": 7.445}, "sites": [["Li", "2a", 0, 0, 0], ["Y", "4l", 0, 0.5, 0.2533], ["Y", "8n", 0, 0.1682, 0.2467], ["In", "2d", 0, 0, 0.5], ["In", "4i", 0, 0.3428, 0], ["In", "4j", 0, 0.3337, 0.5]], "relaxed_in": "r²SCAN", "starting_structure": "a calculated one from the Alexandria database"}, "values": {"plasma_frequency_eV": 2.16, "rms_fermi_velocity_1e5_m_per_s": 3.06, "resistivity_times_mean_free_path_1e-16_ohm_m2": 35.3, "lowest_plasma_frequency_eV": 1.96, "highest_plasma_frequency_eV": 2.4, "resistivity_times_mean_free_path_along_best_axis_1e-16_ohm_m2": 29.8, "resistivity_times_mean_free_path_along_worst_axis_1e-16_ohm_m2": 39.8}, "ground_state": {"method": "r²SCAN", "program": "dft", "energy_above_hull_meV_per_atom": 15, "magnetic_order": "none"}, "notes_on_the_results": {"notes": ["The plasma frequency is 2.40 eV along c, 2.09 along b and 1.96 along a, with a root mean square of 2.16. On their own k-mesh, these sums have 0.50 states per eV and atom at the Fermi level.", "The resistivity times λ is 29.8 × 10⁻¹⁶ Ω m² along c, 38.0 along b and 39.8 along a, with a harmonic mean of 35.3."]}, "run_times": {"this_property": ["r²SCAN single point with band energies, 7 runs (12 atoms, 144 k-points): from 10 s (bands at 50 k-points) to 46 s (bands at 793 k-points) on 16 vCPUs (Intel Xeon), summing to 3.0 min.", "BoltzTraP2, band interpolation and Boltzmann transport, 4 runs (12 atoms, 7 bands): from 3 s (50 irreducible k-points) to 5 s (793 irreducible k-points) on 4 vCPUs (AMD EPYC), summing to 17 s.", "Together these used 49 vCPU-minutes."]}}